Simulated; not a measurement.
{"formula": "Ta3W(PO4)6", "space_group": "R3", "property": "piezoelectric response", "method": {"name": "r²SCAN+U (U = 3 eV on W), from the Berry phases and stresses of strained cells, the Born charges and the vibrations at Γ, at 0 K, with those charges from Berry phases, and with the electronic permittivity in HSE06, in its magnetic order", "program": "dft", "known_error": "In our tests of r²SCAN on three crystals like wurtzite, d₃₃ was 2 to 20% from the measured one, and a soft crystal's coefficients, or those whose electrons' and atoms' parts largely cancel, can be much further off; none of those tests was on a magnet."}, "notes": ["Perturbation theory here doesn't take r²SCAN with spin, so the electronic permittivity, on which k² and g rest in part, is HSE06's. In our tests HSE06's electronic permittivity was 5% below the measured one in MnO, and 7 to 25% below PBEsol+U's in four oxides.", "The coefficients are the independent ones of one domain, in Voigt's notation, with x along a and y in the plane of a and b. e is for a held strain, and d for a free crystal. Both change sign in the inverted crystal.", "The values leave out spin–orbit coupling.", "The remaining notes are on the crystal's structure and ground state.", "The gap in r²SCAN+U may be too narrow, but a U on Mo or W can also open a gap in a crystal that is really a metal.", "The magnetic orders were compared without spin–orbit coupling, which is strong on W, and can change which is lowest.", "r²SCAN+U can choose the wrong magnetic order, or give one to a crystal that really has none."], "caution": "The crystal's structure or ground state is in some doubt; see the notes after the results.", "structure": {"cell": {"a": 8.679, "c": 22.36}, "sites": [["Ta", "3a", 0, 0, 0], ["Ta", "3a", 0, 0, 0.2151], ["Ta", "3a", 0, 0, 0.4986], ["W", "3a", 0, 0, 0.7143], ["P", "9b", 0.0048, 0.7208, 0.1067], ["P", "9b", 0.0508, 0.3823, 0.2747], ["O", "9b", -0.004, 0.1867, 0.2622], ["O", "9b", 0.0213, 0.1949, 0.5513], ["O", "9b", 0.0509, 0.847, 0.0526], ["O", "9b", 0.0583, 0.8369, 0.7679], ["O", "9b", 0.1715, 0.444, 0.3277], ["O", "9b", 0.1494, 0.6604, 0.8299], ["O", "9b", 0.1762, 0.4576, 0.6185], ["O", "9b", 0.1611, 0.685, 0.1147]], "relaxed_in": "r²SCAN+U (U = 3 eV on W)", "starting_structure": "a guess, made by putting other elements into a known structure and scaling its cell"}, "values": {"largest_longitudinal_e_C_per_m2": 0.14, "largest_longitudinal_d_pC_per_N": 1.4, "largest_shear_d_pC_per_N": 2.4, "size_of_hydrostatic_d_pC_per_N": 0.8, "largest_longitudinal_g_mV_m_per_N": 17.2, "largest_thickness_coupling_k2_percent": 0.2, "largest_shear_thickness_coupling_k2_percent": 0.2, "largest_clamped_film_e31f_C_per_m2": 0.12, "largest_harvesting_figure_GPa": 0.19, "e_C_per_m2": {"e11": 0.0, "e14": 0.06, "e15": -0.06, "e22": -0.08, "e31": -0.11, "e33": -0.01}, "d_pC_per_N": {"d11": 0.2, "d14": 1.0, "d15": -0.7, "d22": -0.7, "d31": -1.1, "d33": 1.4}, "elastic_constants_GPa": {"C11": 129, "C12": 30.1, "C13": 47.8, "C33": 70.8, "C44": 56.6, "C14": -15.1, "C15": -3.4}}, "ground_state": {"method": "r²SCAN+U", "program": "dft", "energy_above_hull_meV_per_atom": 0, "magnetic_order": "ferromagnetic", "kind_of_order_is_decided_in_this_method": false}, "notes_on_the_results": {"notes": ["The longitudinal e is largest in size along (x, y, z) = (0.00, 0.90, 0.44), at −0.14 C/m². Of that, +0.01 comes from the electrons with the atoms held, and −0.15 from the atoms' shifts.", "A plate's most nearly longitudinal thickness vibration has a coupling k² of up to 0.2%, with the plate's normal along (x, y, z) = (−0.04, 0.90, 0.44). Along it, the static permittivity with the cell held is 9.1, and the stiffness against stretching is 155 GPa. A shear thickness vibration's k² is up to 0.2%, with the normal along (x, y, z) = (−0.55, 0.82, 0.12). Its motion is along (x, y, z) = (0.59, 0.25, 0.77), with an e of 0.10 C/m² in size and a stiffness at zero field of 67.3 GPa. The static permittivity along that normal is 9.1.", "In a film that its substrate holds in the plane, the transverse coefficient e₃₁,f, which is the charge on its faces for a stretch in the plane, is up to 0.12 C/m² in size, with the film's normal along (x, y, z) = (0.39, 0.33, 0.86). With that normal, e₃₁,f is −0.12 C/m² for a stretch along (x, y, z) = (−0.44, 0.89, −0.14), against 0.00 for one across that. Of the −0.12, −0.04 comes from the electrons with the atoms held, and −0.08 from the atoms' shifts, to which the vibration at 1176 cm⁻¹ (66% O and 34% P, by kinetic energy) gives −0.15. The harvesting figure e₃₁,f²/ε is up to 0.19 GPa, with the normal along (x, y, z) = (0.39, 0.33, 0.86), where the film's relative permittivity is 8.9.", "In size, the largest longitudinal d is 1.4 pC/N, along c. The largest voltage coefficient g of a plate with electrodes on its faces, which is d over the free crystal's permittivity, both along its normal, is 17.2 mV m/N, along c. The largest shear coefficient of any cut is 2.4 pC/N in size, with the field along (x, y, z) = (0.00, 0.60, 0.80), and the shear in a plane that contains the field. The hydrostatic coefficient, which is the polarisation that an equal pressure on all sides gives, is 0.8 pC/N in size. For a field along the polar axis, in whichever sense gives the larger result, the least of the three principal strain coefficients is −1.1 pC/N.", "For comparison, the crystal was relaxed again and calculated wholly in PBEsol, with a U of 6.2 eV on W. Its volume there is 1.0% larger. Its gap on the k-mesh is then 2.38 eV. That gives a largest longitudinal e of 0.14 C/m² and d of 1.1 pC/N. That relaxation, and any run in PBEsol with phonons or Berry phases, count in this record's times, but not in its values.", "The remaining notes are on the crystal's structure and ground state.", "The magnetic order is undecided, since the lowest states are too close to rank with confidence. The spins lie 8.7 Å or more apart and hardly couple, so they would be paramagnetic at all but the lowest temperatures."]}, "run_times": {"this_property": ["r²SCAN+U finite-difference Γ-point phonons with their ground state (34 atoms, 3×3×3 k-mesh, spin-polarised): 18 min on 16 vCPUs (Intel Xeon).", "r²SCAN+U single point with Berry-phase polarisation, 74 runs (34 atoms, 4×4×4 k-mesh, spin-polarised): 15 to 98 s each on 16 vCPUs, summing to 56 min.", "HSE06 single point (34 atoms, 2×2×2 k-mesh, spin-polarised): 34 s on 16 vCPUs (Intel Xeon).", "HSE06 DFPT permittivity and Born charges with their ground state (34 atoms, 2×2×2 k-mesh, further k-points of its own for the field's response, spin-polarised): 11 min on 32 vCPUs (Intel Xeon).", "PBEsol+U single point (34 atoms, 25 k-points, spin-polarised): 48 s on 4 vCPUs (Intel Xeon).", "PBEsol+U single point (34 atoms, 98 k-points, spin-polarised): 44 s on 16 vCPUs (Intel Xeon).", "PBEsol+U relaxation (34 atoms, 25 k-points, spin-polarised, 6 steps): 26 s on 16 vCPUs (Intel Xeon).", "PBEsol+U single point with band energies, 3 runs (34 atoms, 98 k-points, spin-polarised): from 38 s (bands at 44 k-points) to 88 s (bands at 34 k-points) on 16 vCPUs, summing to 3.2 min.", "PBEsol+U DFPT Γ-point phonons, permittivity and Born charges with their ground state (34 atoms, 3×3×3 k-mesh, further k-points of its own for the field's response, spin-polarised): 2.0 min on 16 vCPUs (AMD EPYC).", "PBEsol+U single point with Berry-phase polarisation (34 atoms, 3×3×3 k-mesh, spin-polarised): 13 s on 4 vCPUs (AMD EPYC).", "PBEsol+U single point with Berry-phase polarisation, 4 runs (34 atoms, 3×3×3 k-mesh, spin-polarised): 21 to 29 s each on 16 vCPUs (Intel Xeon), summing to 1.7 min.", "Together these used 28 vCPU-hours."]}}